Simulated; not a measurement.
{"formula": "PuHBrCl", "space_group": "R3m", "property": "electric field gradients and quadrupole couplings", "method": {"name": "r²SCAN+rVV10", "program": "dft", "known_error": "In our tests on 74 crystals, none a known magnet or with a U, 83 quadrupole couplings lay typically 10% from the measured ones, but small ones can be far off, and in four salts with nearly degenerate d orbitals Fe's Mössbauer splittings were mostly 1.6 to 3 times too large."}, "notes": ["The gradients are for atoms at rest. Vzz is the tensor's principal value of largest size. A coupling is the size of eQVzz/h, for the isotope's tabulated quadrupole moment Q (Stone, IAEA, INDC(NDS)-0833, 2021).", "Spin–orbit coupling is left out, which can move the gradients at and beside Pu. In our tests it moved some heavy elements' by next to nothing, and Bi's in Bi₂Se₃ by over half.", "The gradients are those of the magnetic state, whose order, uneven filling of the orbitals or slight distortion can give a site a gradient or an asymmetry that the structure's symmetry forbids. Where it makes a site's atoms differ, the largest is given. An NQR line leaves out the hyperfine field of that order, which would split it.", "Our tests had no ²H.", "The remaining notes are on the crystal's structure and ground state.", "A partly filled 5f shell has several states in r²SCAN, and a calculation can end in one that is up to 0.1 eV per atom above the lowest, with another gap and another ranking of the magnetic orders.", "r²SCAN puts the filled 5f levels of plutonium too high and the empty ones too low, so the real gap may be much wider than r²SCAN's, as it was by 1.5 to 2 eV in our tests of three dioxides.", "With spin–orbit coupling a gap in r²SCAN+rVV10 is usually too narrow, so it needn't be nearer the real one than the gap without.", "r²SCAN+rVV10 can choose the wrong magnetic order, or give one to a crystal that really has none."], "caution": "The crystal's structure or ground state is in some doubt; see the notes after the results.", "values": {"sites": {"Pu": {"Vzz_1e21_V_per_m2": null}, "H": {"Vzz_1e21_V_per_m2": -0.51, "asymmetry": 0.12, "isotope": "2H", "quadrupole_coupling_size_MHz": 0.035, "highest_NQR_line_MHz": 0.027}, "Br": {"Vzz_1e21_V_per_m2": 3.95, "asymmetry": 0.44, "isotope": "79Br", "quadrupole_coupling_size_MHz": 29.5, "highest_NQR_line_MHz": 15.2}, "Cl": {"Vzz_1e21_V_per_m2": 0.89, "asymmetry": 0.44, "Vzz_axis": "at 60° to its shortest bond (to Pu)", "isotope": "35Cl", "quadrupole_coupling_size_MHz": 1.75, "highest_NQR_line_MHz": 0.904}}}, "structure": {"cell": {"a": 3.905, "c": 20.145}, "sites": [["Pu", "3a", 0, 0, 0], ["H", "3a", 0, 0, 0.3356], ["Br", "3a", 0, 0, 0.7641], ["Cl", "3a", 0, 0, 0.5805]], "relaxed_in": "r²SCAN+rVV10", "starting_structure": "a calculated one from the Alexandria database"}, "ground_state": {"method": "r²SCAN+rVV10", "program": "dft", "energy_above_hull_meV_per_atom": 0, "magnetic_order": "antiferromagnetic"}, "notes_on_the_results": {"notes": ["In 10²¹ V/m², Vzz comes out as +19.3 (asymmetry 0.35) at Pu. That isn't given as a value, since the f shell may be partly filled, and this calculation can't be relied on for which of its orbitals are filled.", "By Löwdin's projections, Cl's p orbital along the axis of Vzz holds 1.77 electrons, and the two across it 1.77 each on average. These counts move charge from anions to cations, so they compare only between sites with like neighbours, and to about 0.03 electron. In our tests an imbalance of under 0.2 electron followed the gradient poorly.", "The remaining notes are on the crystal's structure and ground state.", "The ground state's moments on plutonium are the spins alone, without the orbital moments that spin–orbit coupling brings. The real moments on plutonium, and their order, may be quite different, or they may vanish.", "In its magnetic order, a distortion shifts atoms by up to 0.02 Å, which is averaged out in the structure that is given."]}, "run_times": {"this_property": ["r²SCAN+rVV10 single point with electric field gradients (16 atoms, 120 k-points, spin-polarised): 3.8 min on 16 vCPUs (Intel Xeon).", "r²SCAN+rVV10 single point (16 atoms, 120 k-points, spin-polarised): 4.0 min on 16 vCPUs (Intel Xeon).", "Together these used 2.1 vCPU-hours."]}}